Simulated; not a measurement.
{"what": "The least recoil energy that knocks O off a surface, as in sputtering and in the ion step of plasma atomic layer etching", "surface": "fluorinated wurtzite ZnO(0001), with 5.6 bridging F per nm²", "kick": "It's given to the O atom, along the outward normal.", "series": "Other records change the material, its ending, the modifier, its coverage, the kicked atoms or the angle.", "method": "Born–Oppenheimer molecular dynamics in plane-wave PAW DFT, with r²SCAN in VASP, a cutoff of 400 eV and no dipole correction. It has Γ alone, Gaussian smearing of 0.08 eV, whose free energy it follows, and the PAW files F, H, O and Zn.", "search": "The kicked atoms are given one common velocity, and the rest start still, at 0 K. Velocity Verlet moves them on VASP's forces, with no thermostat and a time step that keeps each move under about 0.1 Å. As bonds stretch, the electrons are solved again from spin-polarised starts, and a lower state is taken. A trial near the threshold then goes back to about where that state became the lower. The energy that it still gains is added to the outward motion of the kicked atoms and their ligands. A trial ends once the leading atom has turned back, or has come clear, with whatever it carries, by 2.5 Å more than the covalent radii's sum and at least 4 Å, or by 0.8 Å less once it's over the whole slab and pulled by under 0.2 eV/Å. One that does neither in 1.6 ps or 700 steps, or that nears the slab's next image, counts as not leaving. One that is clear counts as leaving if it has energy to spare. That is its kinetic energy along the normal, less the binding that remains and the numerical drift of the total energy, of which a hot molecule, or one with atoms that weren't kicked, is charged only its rise's share. The binding comes from the slab and the fragment calculated apart, each neutral and as it stands. Kicks are tried until one that takes it off and one that doesn't lie within 6%. That assumes that a stronger kick never does less, which can fail where the atom runs into others or can take them with it. Where that seemed likely, a weaker kick was tried too.", "limits": "This is one site and one direction, and counts only the first flight. What leaves is taken to be neutral, and the electrons stay in their lowest state that was found. Their total spin is free to change, which a real flight may be too quick for, and would then cost more. There are no vibrations, which would spread the threshold, and no spin–orbit coupling, which would lower it for a heavy open-shell atom. It isn't the ion energy at which sputtering begins, since an ion passes on only part of its energy, and that has to be turned outwards.", "check_against_measurements": "Three thresholds in r²SCAN were checked against electron-beam damage. A threshold's largest part is the energy to free an atom, which was checked by 24 elements' cohesive energies, without zero-point or spin–orbit terms. In r²SCAN those are a mean of 0.36 eV (6%) off, and the differences between elements 0.51 eV (25%), of which 94% have the right sign. The three thresholds meet the marks that were set beforehand, and those differences miss theirs, of 20%. Neither check has a surface of this sort, so it's unchecked.", "slab": "Zn₄₈F₆H₆O₄₈, over 108 Å². The slab was cut from the bulk crystal, with 4 bilayers, of which the lowest 2 are held. It has one F for every two top Zn, at places that were sought with the learned potential PET-MAD and ranked in r²SCAN+rVV10. Its back has H on half of the O, which fills its bands. The slab is undoped, so the field of the crystal's spontaneous polarisation isn't screened by carriers. Its lattice is r²SCAN+rVV10's, from our DFT code. Its free atoms were relaxed in r²SCAN in VASP, to a largest force of 0.03 eV/Å.", "threshold_in_r²SCAN": {"eV": 8.73, "between_eV": [8.492, 8.959], "found": "as the middle of those two kicks, to within 2.7%", "the_O_leaves_just_above_it_as": "O", "ratio_to_the_frozen_removal_energy": 1.25}, "the_kicked_atoms": {"about": "In r²SCAN, before the kick. Bonds are judged by distance, up to 1.25 times the covalent radii's sum, but none is counted between a compound's cations, and only one for an H on a non-metal. Bader's charges scatter by about 0.1 e between like atoms.", "kicked_mass_Da": 16.0, "depth_of_the_O_under_the_highest_atom_Å": 1.69, "bonds_to_the_rest_Å": {"O–Zn": [1.95, 2.02, 2.05, 2.06]}, "Bader_charges_e": {"the_kicked_O": -1.25, "mean_of_the_atoms_that_hold_it": {"Zn": 1.32}}, "the_slab's_gap_on_these_k_points_eV": 1.64}, "frozen_removal_energy": {"about": "The energy to take the kicked atoms far away with every atom frozen, theirs and the slab's, as single points on the r²SCAN structure. The slab and the free atoms are each neutral, and each the lowest that a few starting spins led to. The other methods start from r²SCAN's electronic states, and only rVV10 has long-range dispersion. Nothing relaxes, so it's more than a desorption energy.", "eV": {"r²SCAN": 6.97, "r²SCAN+rVV10": 7.06, "PBEsol": 7.08, "RPBE": 6.04, "HSE06": 6.67}, "the_methods": "agree that it costs energy", "spread_eV": 1.04, "spread_%_of_r²SCAN's": 14.9, "moments_in_r²SCAN_μB": {"free O": 2, "the slab that is left": 0.0}}, "trials_in_r²SCAN": [{"kick_eV": 8.492, "outcome": "the O turned back", "after_fs": 192, "steps_calculated": 94, "highest_rise_Å": 3.53, "gained_by_changes_of_spin_state_eV": 0.09, "drift_of_the_total_energy_%_of_the_kick": 2.6}, {"kick_eV": 8.959, "outcome": "O leaves", "after_fs": 91, "steps_calculated": 62, "highest_rise_Å": 4.42, "kinetic_energy_along_the_normal_eV": 0.51, "binding_that_remains_eV": 0.09, "spare_eV": 0.24, "gained_by_changes_of_spin_state_eV": 0.17, "drift_of_the_total_energy_%_of_the_kick": 2.0}, {"kick_eV": 10.05, "outcome": "O leaves", "after_fs": 59, "steps_calculated": 72, "highest_rise_Å": 4.14, "kinetic_energy_along_the_normal_eV": 1.96, "binding_that_remains_eV": 0.11, "spare_eV": 1.68, "drift_of_the_total_energy_%_of_the_kick": 1.6}], "the_slowest_flight_that_left": {"about": "In r²SCAN, after the kick of 8.959 eV. The rise, the kinetic energy and the pull are along the normal, for the centre of mass of the kicked atoms with any ligands that hung on them, less any that have broken away. Their moment is that within the PAW spheres, which hold only part of it.", "columns": ["fs", "rise_Å", "kinetic_energy_eV", "the_cell's_potential_energy_eV", "pull_back_eV_per_Å", "moment_μB"], "rows": [[5.26, 0.54, 8.28, 0.72, 1.94, 0.0], [10.82, 1.07, 7.03, 1.89, 2.87, 0.0], [15.9, 1.52, 5.5, 3.14, 4.0, 0.0], [23.02, 2.03, 3.36, 4.81, 3.75, 0.48], [32.09, 2.53, 1.81, 6.25, 2.48, 0.57], [43.14, 3.01, 1.27, 6.75, 1.17, 1.25], [58.63, 3.54, 0.81, 7.22, 0.57, 1.39], [76.62, 4.06, 0.59, 7.5, 0.31, 1.48]], "hardest_pull_eV_per_Å": 4.48, "at_a_rise_of_Å": 1.95, "as_O_comes_clear": {"angle_from_the_normal_deg": 38, "kinetic_energy_of_its_sideways_motion_eV": 0.31, "kinetic_energy_of_the_slab_eV": 0.82, "largest_move_of_an_atom_of_the_slab_Å": 0.55}}, "least_energy_of_a_particle_that_could_give_the_kick": {"about": "By the kinematics of one elastic head-on collision, from the r²SCAN threshold. They hold only for one direct hit from behind the atom, as by an electron that has crossed a thin foil, and aren't thresholds for a plasma's ions.", "an_ion_eV": {"He": 13.6, "Ne": 8.84, "Ar": 10.7, "Kr": 16.2, "Xe": 22.5}, "an_electron_keV": 60.1}, "tests_of_the_method": {"The frozen removal energy in r²SCAN on a shifted 2×2 mesh": {"eV": 7.28, "difference_eV": 0.31, "difference_%": 4.5}, "The frozen removal energy in r²SCAN with harder or semicore PAW files at 600 eV": {"eV": 6.96, "difference_eV": 0.0, "difference_%": 0.0}}, "structure": {"about": "In Å, with atoms counted from 0.", "cell": [[11.174, 0.0, 0.0], [-5.587, 9.677, 0.0], [0.0, 0.0, 24.6]], "symbols": ["H", "H", "H", "H", "H", "H", "O", "O", "O", "O", "O", "O", "O", "O", "O", "O", "O", "O", "Zn", "Zn", "Zn", "Zn", "Zn", "Zn", "Zn", "Zn", "Zn", "Zn", "Zn", "Zn", "O", "O", "O", "O", "O", "O", "O", "O", "O", "O", "O", "O", "Zn", "Zn", "Zn", "Zn", "Zn", "Zn", "Zn", "Zn", "Zn", "Zn", "Zn", "Zn", "O", "O", "O", "O", "O", "O", "O", "O", "O", "O", "O", "O", "Zn", "Zn", "Zn", "Zn", "Zn", "Zn", "Zn", "Zn", "Zn", "Zn", "Zn", "Zn", "O", "O", "O", "O", "O", "O", "O", "O", "O", "O", "O", "O", "Zn", "Zn", "Zn", "Zn", "Zn", "Zn", "Zn", "Zn", "Zn", "Zn", "Zn", "Zn", "F", "F", "F", "F", "F", "F"], "positions": [[0.863, 1.576, 2.0], [0.863, 8.027, 2.0], [6.45, 4.802, 2.0], [0.863, 4.802, 2.0], [6.45, 1.576, 2.0], [6.45, 8.027, 2.0], [0.86, 1.577, 2.964], [0.86, 8.028, 2.964], [6.447, 4.803, 2.964], [0.86, 4.803, 2.964], [6.447, 1.577, 2.964], [6.447, 8.029, 2.964], [-1.915, 9.648, 2.997], [3.672, 6.423, 2.997], [9.259, 3.197, 2.997], [3.672, 3.197, 2.997], [3.672, 9.648, 2.997], [-1.915, 6.423, 2.997], [-3.688, 9.642, 3.626], [1.898, 6.416, 3.626], [7.486, 3.19, 3.626], [1.898, 3.19, 3.626], [1.898, 9.642, 3.626], [-3.688, 6.416, 3.626], [-1.112, 8.036, 3.592], [4.475, 4.81, 3.592], [10.062, 1.585, 3.592], [4.475, 1.585, 3.592], [4.475, 8.036, 3.592], [-1.112, 4.81, 3.592], [-3.836, 9.63, 5.559], [1.752, 6.405, 5.559], [7.339, 3.179, 5.559], [1.752, 3.179, 5.559], [1.752, 9.63, 5.559], [7.339, 6.405, 5.559], [-0.981, 8.038, 5.586], [4.606, 4.812, 5.586], [10.193, 1.587, 5.586], [4.606, 1.587, 5.586], [4.606, 8.038, 5.586], [-0.981, 4.812, 5.586], [0.864, 1.565, 6.272], [0.864, 8.016, 6.272], [6.451, 4.79, 6.272], [0.864, 4.791, 6.272], [6.451, 1.565, 6.272], [6.451, 8.016, 6.272], [-1.949, 9.651, 6.166], [3.638, 6.425, 6.166], [9.225, 3.2, 6.166], [3.638, 3.2, 6.166], [3.638, 9.651, 6.166], [-1.949, 6.425, 6.166], [0.881, 1.574, 8.239], [0.895, 8.028, 8.236], [6.467, 4.804, 8.24], [0.88, 4.804, 8.24], [6.468, 1.574, 8.239], [6.483, 8.028, 8.236], [-2.001, 9.641, 8.141], [3.584, 6.42, 8.141], [9.164, 3.194, 8.139], [3.577, 3.194, 8.139], [3.587, 9.64, 8.141], [-2.004, 6.42, 8.141], [-3.806, 9.641, 8.973], [1.777, 6.415, 8.97], [7.359, 3.189, 8.962], [1.772, 3.189, 8.962], [1.782, 9.641, 8.971], [7.364, 6.415, 8.971], [-1.012, 8.028, 8.69], [4.55, 4.806, 8.698], [10.136, 1.583, 8.696], [4.55, 1.583, 8.696], [4.576, 8.027, 8.691], [-1.037, 4.806, 8.698], [-3.786, 9.645, 10.989], [1.804, 6.41, 10.989], [7.378, 3.189, 10.983], [1.791, 3.19, 10.982], [1.8, 9.644, 10.987], [7.391, 6.41, 10.991], [-1.039, 8.028, 10.628], [4.538, 4.799, 10.634], [10.121, 1.581, 10.632], [4.533, 1.583, 10.632], [4.55, 8.027, 10.627], [-1.05, 4.797, 10.635], [0.681, 1.59, 11.584], [0.699, 8.024, 11.577], [6.276, 4.794, 11.582], [0.69, 4.794, 11.583], [6.267, 1.59, 11.583], [6.286, 8.024, 11.578], [-1.866, 9.641, 11.296], [3.724, 6.416, 11.3], [9.29, 3.188, 11.295], [3.703, 3.191, 11.296], [3.72, 9.639, 11.296], [-1.862, 6.416, 11.299], [-0.288, 9.645, 12.674], [5.298, 6.413, 12.681], [-0.29, 3.189, 12.681], [-0.287, 6.413, 12.679], [5.295, 3.193, 12.681], [5.297, 9.641, 12.675]], "held_atoms": [0, 1, 2, 3, 4, 5, 6, 7, 8, 9, 10, 11, 12, 13, 14, 15, 16, 17, 18, 19, 20, 21, 22, 23, 24, 25, 26, 27, 28, 29, 30, 31, 32, 33, 34, 35, 36, 37, 38, 39, 40, 41, 42, 43, 44, 45, 46, 47, 48, 49, 50, 51, 52, 53], "kicked_atoms": [78], "direction_of_the_kick": [0, 0, 1], "moves_of_over_0.2_Å_by_the_end_of_the_trial_at_8.959_eV": {"Zn 66": [0.03, -0.01, -0.22], "O 78": [1.55, 0.0, 4.42], "O 87": [-0.15, -0.13, 0.07], "Zn 90": [0.0, 0.03, 0.32], "Zn 95": [-0.02, -0.02, 0.32], "Zn 96": [-0.24, -0.01, 0.49], "F 102": [0.15, 0.0, 0.13], "F 107": [-0.18, 0.02, 0.3]}}, "run_times": ["r²SCAN relaxation in VASP (108 atoms): 697 s on 32 vCPUs (AMD EPYC).", "single point in VASP (r²SCAN), 8 runs (107 to 108 atoms): 79 to 513 s each on 32 vCPUs (AMD EPYC, Intel Xeon).", "single points of a free atom or molecule in VASP, in several spin states (r²SCAN), 2 runs (1 atoms): 37 to 46 s each on 16 vCPUs (AMD EPYC).", "a leg of a r²SCAN trajectory in VASP, 8 runs (108 atoms): 840 to 4,986 s each on 32 vCPUs (AMD EPYC, Intel Xeon).", "single points in VASP (r²SCAN, r²SCAN+rVV10, PBEsol, RPBE), 2 runs (107 to 108 atoms): 145 to 283 s each on 32 vCPUs (AMD EPYC).", "single points of a free atom or molecule in VASP, in several spin states (r²SCAN, r²SCAN+rVV10, PBEsol, RPBE) (1 atoms): 45 s on 16 vCPUs (AMD EPYC).", "r²SCAN single point in VASP, with Bader's charges by critic2 (108 atoms): 112 s on 32 vCPUs (AMD EPYC).", "single points in VASP (r²SCAN, HSE06), 2 runs (107 to 108 atoms): 822 to 1,470 s each on 32 vCPUs (AMD EPYC).", "single points of a free atom or molecule in VASP, in several spin states (r²SCAN, HSE06) (1 atoms): 55 s on 16 vCPUs (AMD EPYC)."]}